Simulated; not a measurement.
{"formula": "Rb2PbCdCl6", "space_group": "Fm-3m", "property": "effective masses", "method": {"name": "r²SCAN+rVV10 without spin–orbit coupling or phonons, as the bare bands' conductivity masses, averaged over each edge's carriers at 300 K", "program": "The DFT code and BoltzTraP2 26.3.1", "known_error": "Without spin–orbit coupling, masses in compounds of Tl, Pb, Bi, Po or At can be far off, and in our tests on two lead chalcogenides were about four times the measured ones or more."}, "notes": ["The distance to the next band is the least at one k-point, among the states within 0.1 eV of the edge.", "Spin–orbit coupling on its heavy atoms can change the masses markedly.", "The remaining notes are on the crystal's structure and ground state.", "Without spin–orbit coupling, the gap in r²SCAN+rVV10 of a halide of Tl or Pb is typically about 10% too narrow.", "With spin–orbit coupling a gap in r²SCAN+rVV10 is usually too narrow, so it needn't be nearer the real one than the gap without."], "structure": {"cell": {"a": 10.778}, "sites": [["Rb", "8c", 0.25, 0.25, 0.25], ["Pb", "4a", 0, 0, 0], ["Cd", "4b", 0.5, 0.5, 0.5], ["Cl", "24e", 0.2598, 0, 0]], "relaxed_in": "r²SCAN+rVV10", "starting_structure": "a calculated one from the Alexandria database"}, "values": {"electron_mass_mₑ": 0.35, "electron_density_of_states_mass_mₑ": 0.88, "effective_density_of_conduction_states_at_300_K_per_cm3": 2.1e+19, "conduction_bottom_at": "L", "distance_to_the_next_conduction_band_eV": 2.21, "hole_mass_mₑ": 0.61, "hole_density_of_states_mass_mₑ": 1.7, "effective_density_of_valence_states_at_300_K_per_cm3": 5.7e+19, "valence_top_at": "X", "distance_to_the_next_valence_band_eV": 1.21}, "ground_state": {"method": "r²SCAN+rVV10", "program": "dft", "energy_above_hull_meV_per_atom": 56, "magnetic_order": "none"}, "run_times": {"this_property": ["r²SCAN+rVV10 single point with band energies (10 atoms, 3×3×3 k-mesh, bands at 16 k-points): 15 s on 4 vCPUs (Intel Xeon).", "r²SCAN+rVV10 single point with band energies, 5 runs (10 atoms, 3×3×3 k-mesh): from 7 s (bands at 129 k-points) to 15 s (bands at 87 k-points) on 16 vCPUs, summing to 51 s.", "BoltzTraP2, band interpolation and Boltzmann transport (10 atoms, 2 bands, 356 irreducible k-points): 9 s on 4 vCPUs (AMD EPYC).", "Together these used 15 vCPU-minutes."]}}